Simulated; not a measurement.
{"formula": "La2WN4", "space_group": "Fddd", "property": "lattice thermal conductivity", "of": {"temperature_K": 600}, "method": {"name": "the phonons' Boltzmann equation with three-phonon, four-phonon and isotope scattering, and wave-like tunnelling between branches, on forces from r²SCAN", "program": "The DFT code, phono3py 4.13 and FourPhonon 1.3, with our own scripts for the force constants", "known_error": "In our test of r²SCAN near 300 K on 7 crystals with such strongly damped phonons, it was typically a factor of 1.4 from the measured value, and mostly too low."}, "notes": ["The crystal is taken as perfectly ordered, and any mixing of its elements on one kind of site, as in a solid solution, would usually lower the conductivity, and greatly if their masses differ widely.", "The conductivity is a mean over directions, for the perfect lattice as it is at 0 K, whether or not that survives to this temperature.", "The force constants were fitted to the forces in 100 randomly displaced supercells, with Born charges found by perturbation theory with r²SCAN.", "The strongest bonds set the cubic forces' share, which says little of a loosely held atom.", "The carriers' medians are weighted by the heat that each mode carries, and that of the free path needn't be the product of the other two. These medians follow whichever modes still carry the heat, so more scattering can raise them.", "Branches are counted from the lowest at each wavevector.", "The phonons' mesh has 700 wavevectors, and a listed mode's share of the heat is that of all its equivalent wavevectors together. The modes nearest Γ also stand for the longer waves that the mesh misses, so their shares, and those of the lowest frequencies, depend on the mesh.", "Tunnelling between branches is in the conductivity, and is left out of the shares of the heat and of the medians.", "Wavevectors q are in the reciprocal axes of the conventional cell.", "The values leave out spin–orbit coupling.", "The remaining notes are on the crystal's structure and ground state.", "The gap in r²SCAN is typically 20 to 30% too narrow, by our tests."], "caution": "Some of these results are doubtful; see the notes after them.", "structure": {"origin_choice": 2, "cell": {"a": 6.758, "b": 10.691, "c": 13.222}, "sites": [["La", "16f", 0.125, 0.4369, 0.125], ["W", "8a", 0.125, 0.125, 0.125], ["N", "32h", 0.0324, 0.2631, 0.4477]], "relaxed_in": "r²SCAN", "starting_structure": "a guess, made by putting other elements into another crystal's structure, and relaxing or resizing it with learned potentials"}, "values": {"conductivity_W_per_m_K": 3.0, "conductivity_by_axis_W_per_m_K": {"a": 2.7, "b": 3.2, "c": 3.2}, "isotopically_pure_conductivity_W_per_m_K": 3.0, "conductivity_in_100_nm_grains_W_per_m_K": 2.4, "conductivity_by_axis_within_one_100_nm_grain_W_per_m_K": {"a": 2.2, "b": 2.5, "c": 2.5}, "frequency_below_which_heat_is_carried_in_100_nm_grains_cm-1": {"50%": 62, "90%": 219}, "percent_of_heat_by_the_lowest_three_branches_in_100_nm_grains": 57, "lattice_thermal_diffusivity_mm2_per_s": 1.3, "isochoric_heat_capacity_MJ_per_m3_K": 2.25, "heat_carriers": {"median_free_path_nm": 16, "median_speed_km_per_s": 2.5, "median_lifetime_ps": 5.9, "percent_of_heat_capacity_that_carries_half_the_heat": 1.2}, "frequency_below_which_heat_is_carried_cm-1": {"50%": 50, "90%": 161}, "percent_of_heat_by_frequency_cm-1": {"0 to 50": 50, "50 to 100": 31, "100 to 150": 9, "150 to 200": 3, "200 to 250": 1, "250 to 300": 1, "300 to 350": 1, "350 to 400": 1, "over 400": 4}, "percent_of_heat_by_branch": {"1": 21, "2": 28, "3": 17, "4": 6, "5": 4, "6": 5, "7 to 42": 19}, "modes_that_carry_the_most_heat": [{"branch": 3, "at": "q = (0, 0, 1/5)", "equivalent_wavevectors": 2, "frequency_cm-1": 31, "speed_km_per_s": 6.0, "lifetime_ps": 29, "percent_of_heat": 2.7}, {"branch": 2, "at": "q = (1/7, 1/5, 1/5)", "equivalent_wavevectors": 8, "frequency_cm-1": 29, "speed_km_per_s": 3.0, "lifetime_ps": 24, "percent_of_heat": 2.4}, {"branch": 2, "at": "q = (0, 1/5, 1/5)", "equivalent_wavevectors": 4, "frequency_cm-1": 26, "speed_km_per_s": 3.4, "lifetime_ps": 33, "percent_of_heat": 2.1}, {"branch": 3, "at": "q = (0, 1/5, 0)", "equivalent_wavevectors": 2, "frequency_cm-1": 32, "speed_km_per_s": 4.9, "lifetime_ps": 24, "percent_of_heat": 2.0}, {"branch": 3, "at": "q = (0, 1/5, 1/5)", "equivalent_wavevectors": 4, "frequency_cm-1": 37, "speed_km_per_s": 4.6, "lifetime_ps": 16, "percent_of_heat": 1.9}, {"branch": 3, "at": "q = (1/7, 1/5, 1/5)", "equivalent_wavevectors": 8, "frequency_cm-1": 47, "speed_km_per_s": 4.3, "lifetime_ps": 7.1, "percent_of_heat": 1.5}, {"branch": 2, "at": "q = (1/7, 1/5, 0)", "equivalent_wavevectors": 4, "frequency_cm-1": 28, "speed_km_per_s": 3.0, "lifetime_ps": 26, "percent_of_heat": 1.4}, {"branch": 1, "at": "q = (1/7, 1/5, 1/5)", "equivalent_wavevectors": 8, "frequency_cm-1": 28, "speed_km_per_s": 2.9, "lifetime_ps": 15, "percent_of_heat": 1.4}], "heat_capacity_weighted_anharmonic_linewidth_percent_of_frequency": 4.3, "cubic_forces_at_classical_thermal_displacements_percent_of_harmonic": 19, "four_phonon_percent_of_heat_carrying_phonons_scattering": 7, "tunnelling_percent_of_conductivity": 13}, "ground_state": {"method": "r²SCAN", "program": "dft", "energy_above_hull_meV_per_atom": 0, "magnetic_order": "none"}, "notes_on_the_results": {"notes": ["The conductivity would be 7% higher without four-phonon scattering, and 1% higher in the relaxation-time approximation.", "Our own correction for the longest sound waves, which phono3py's mesh samples poorly, gives 9% of the conductivity.", "The grains' walls are taken to scatter every phonon. The conductivity in grains includes 0.41 W/(m K) of tunnelling, which was calculated again with the walls' scattering added to the modes' widths. The values by axis within one grain include tunnelling.", "Tunnelling isn't calculated again for the mean values without four-phonon scattering and with one isotope of each element, but is held at 0.41 W/(m K).", "By the fitted force constants, the lowest optical mode at Γ is 62 cm⁻¹, moving the atoms mostly along a, with 76% of its kinetic energy on La and 16% on W; and the lowest mode of the waves that double the cell, at the zone-boundary point q = (0, 0, 1), is 31 cm⁻¹, with 54% of its kinetic energy on La, 35% on W and 12% on N. Under 40 cm⁻¹ the fit can be off by tens of cm⁻¹, and can hide a weak instability. A mode can be low because its atoms are heavy, so these shares needn't show which atom is held most loosely.", "At 600 K its phonons are strongly damped. Heat then also shifts their frequencies, which is left out, and can change the value by a third or more.", "A separate calculation of its harmonic spectrum, by frozen waves, found no imaginary mode at its own wavevectors."]}, "run_times": {"this_property": ["Drawing of randomly displaced supercells: 2 s on 4 vCPUs (Intel Xeon).", "r²SCAN single point, 96 runs: from 9 s (42 atoms, 12 k-points) to 29 s (70 atoms, 12 k-points) on 16 vCPUs, summing to 26 min.", "r²SCAN single point, 8 runs (42 atoms): from 20 s (2×2×2 k-mesh) to 25 s (9 k-points) on 4 vCPUs (AMD EPYC), summing to 3.0 min.", "r²SCAN DFPT permittivity and Born charges with their ground state (14 atoms, 75 k-points, further k-points of its own for the field's response): 24 s on 16 vCPUs (AMD EPYC).", "phono3py and FourPhonon, phonon Boltzmann transport with three-phonon scattering and randomly sampled four-phonon processes, after a fit of force constants to given forces (14 atoms, 700 three-phonon q-points): 5.8 min on 16 vCPUs (AMD EPYC).", "Together these used 8.9 vCPU-hours."]}}